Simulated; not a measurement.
{"formula": "Mg2TeSe", "space_group": "P4/mmm", "property": "band gap", "method": {"name": "HSE06, without phonons or spin–orbit coupling, but for the values that name the coupling", "program": "dft", "known_error": "In our tests on 150 semiconductors to which it gave 1 to 4 eV, HSE06 missed the measured gap by 0.3 eV on average, and was up to about 1 eV too narrow in ionic ones."}, "notes": ["The change that spin–orbit coupling makes to the gap is from HSE06 made self-consistent with it.", "In our tests on 16 gaps under 4 eV, HSE06 with the coupling was 0.2 eV narrower than measured on average, and it can be 1 eV narrower in an ionic crystal."], "caution": "The crystal's structure or ground state is in some doubt; see the notes after the results.", "structure": {"cell": {"a": 4.057, "c": 5.717}, "sites": [["Mg", "1a", 0, 0, 0], ["Mg", "1d", 0.5, 0.5, 0.5], ["Te", "1b", 0, 0, 0.5], ["Se", "1c", 0.5, 0.5, 0]], "relaxed_in": "r²SCAN", "starting_structure": "a calculated one from the Alexandria database"}, "values": {"band_gap_eV": 1.43, "gap_type": "indirect", "valence_top_at": "Γ", "conduction_bottom_at": "M", "least_direct_gap_eV": 1.67, "least_direct_gap_at": "Γ", "band_gap_with_spin_orbit_eV": 1.19, "least_direct_gap_with_spin_orbit_eV": 1.42}, "ground_state": {"method": "r²SCAN", "program": "dft", "energy_above_hull_meV_per_atom": 99, "band_gap_eV": 1.31, "band_gap_with_spin_orbit_eV": 1.09, "magnetic_order": "none"}, "notes_on_the_results": {"notes": ["The remaining notes are on the crystal's structure and ground state.", "Another structure of this formula, one from Alexandria in space group I-42d, lies 84 meV per atom below the crystal."]}, "run_times": {"this_property": ["HSE06 single point with band energies (4 atoms, 245 k-points, bands at 3 k-points): 14 s on 16 vCPUs (AMD EPYC).", "HSE06 single point (4 atoms, 32 k-points): 4 s on 16 vCPUs (Intel Xeon).", "HSE06+SOC single point (4 atoms, 32 k-points): 10 s on 16 vCPUs (AMD EPYC).", "Together these used 7.5 vCPU-minutes."]}}